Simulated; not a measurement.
{"formula": "ZnMn2O4", "space_group": "I4_1/amd", "property": "electric field gradients and quadrupole couplings", "method": {"name": "r²SCAN+U (U = 1.7 eV on Mn)", "program": "dft", "known_error": "In our tests on 74 crystals, none a known magnet or with a U, 83 quadrupole couplings lay typically 10% from the measured ones, but small ones can be far off, and in four salts with nearly degenerate d orbitals Fe's Mössbauer splittings were mostly 1.6 to 3 times too large."}, "notes": ["The gradients are for atoms at rest. Vzz is the tensor's principal value of largest size. A coupling is the size of eQVzz/h, for the isotope's tabulated quadrupole moment Q (Stone, IAEA, INDC(NDS)-0833, 2021).", "The gradients are those of the magnetic state, whose order, uneven filling of the orbitals or slight distortion can give a site a gradient or an asymmetry that the structure's symmetry forbids. Where it makes a site's atoms differ, the largest is given. An NQR line leaves out the hyperfine field of that order, which would split it.", "The remaining notes are on the crystal's structure and ground state.", "In our tests on oxides, the gap in r²SCAN with a U missed measured ones by 0.5 eV on average, and was about as often too wide as too narrow.", "r²SCAN+U can choose the wrong magnetic order, or give one to a crystal that really has none."], "caution": "The crystal's structure or ground state is in some doubt; see the notes after the results.", "values": {"sites": {"Zn": {"Vzz_1e21_V_per_m2": -1.15, "asymmetry": 0.3, "isotope": "67Zn", "quadrupole_coupling_size_MHz": 3.41, "highest_NQR_line_MHz": 1.0}, "Mn": {"Vzz_1e21_V_per_m2": 1.71, "asymmetry": 0.34, "Vzz_axis": "at right angles to c", "isotope": "55Mn", "quadrupole_coupling_size_MHz": 13.7, "highest_NQR_line_MHz": 4.01}, "O": {"Vzz_1e21_V_per_m2": -3.62, "asymmetry": 0.57, "isotope": "17O", "quadrupole_coupling_size_MHz": 2.24, "highest_NQR_line_MHz": 0.637}}}, "structure": {"origin_choice": 2, "cell": {"a": 5.721, "c": 9.265}, "sites": [["Zn", "4a", 0, 0.75, 0.125], ["Mn", "8d", 0, 0, 0.5], ["O", "16h", 0, 0.0237, 0.2546]], "relaxed_in": "r²SCAN+U (U = 1.7 eV on Mn)", "starting_structure": "a measured one from the Crystallography Open Database"}, "ground_state": {"method": "r²SCAN+U", "program": "dft", "energy_above_hull_meV_per_atom": 0, "magnetic_order": "antiferromagnetic"}, "notes_on_the_results": {"notes": ["By Löwdin's projections, Mn's d orbitals hold 5.05 electrons, and dxy + dx²−y² − (dxz + dyz)/2 − dz² is +0.21, with z along the axis of Vzz. These counts move charge from anions to cations, so they compare only between sites with like neighbours, and to about 0.03 electron. A positive imbalance makes Vzz more positive, but uneven p orbitals, which aren't counted, often outweigh it.", "The remaining notes are on the crystal's structure and ground state.", "In its magnetic order, a distortion strains the crystal by up to 0.4%, which is averaged out in the structure that is given.", "The electrons with a U may settle in several states, and this is the lowest that a search found in this cell."]}, "run_times": {"this_property": ["r²SCAN+U single point with electric field gradients (14 atoms, 245 k-points, spin-polarised): 26 s on 16 vCPUs (AMD EPYC).", "r²SCAN+U single point (14 atoms, 245 k-points, spin-polarised): 12 s on 16 vCPUs (AMD EPYC).", "Together these used 10 vCPU-minutes."]}}